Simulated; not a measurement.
{"formula": "K4(H2P2O7)2·H2O", "space_group": "C2/c", "property": "point defect", "of": {"defect": "Ba on K's site", "site": ["K", "8f", 0.0164, 0.2233, 0.3961]}, "method": {"name": "r²SCAN supercell at one k-point, searched from several starting structures in PBEsol, corrected for its size, and set against HSE06's band edges", "program": "VASP 6.6.1, with our DFT code for the band edges and the permittivity, and pydefect 0.10.1 for the correction"}, "notes": ["Charges from +1 to −1 were calculated, in a supercell of 116 atoms whose images lie 9.7 Å apart. There, at one mean-value k-point, away from Γ, VASP relaxed eleven defect structures with PBEsol, and then, with r²SCAN, the best at each charge that the defect held. A relaxation stops, often at its first step in the second functional, once it is predicted to gain under 4 meV more in the first or 8 meV in the second, and that gain is counted. One that runs out of steps may have up to 50 meV left. The size correction (after Kumagai and Oba) uses a static permittivity of 5.0 to 5.6 by axis. Of two sites it is on the one that is lowest at a charge of +1, by 0.11 eV in PBEsol. Its other charges were started only there, and on another site its levels may differ.", "Only the nearest neighbours are listed, so longer bonds may be left out.", "The remaining notes are on the crystal's structure and ground state.", "The gap in r²SCAN is typically 20 to 30% too narrow, by our tests."], "caution": "Some of these results are doubtful; see the notes after them.", "values": {"stable_charges": null, "transition_levels": null, "formation_energy_with_fermi_level_at_valence_band_top_eV": null, "formation_energy_with_fermi_level_in_mid_gap_eV": null}, "structure": {"cell": {"a": 18.031, "b": 6.925, "c": 14.262, "beta": 121.07}, "sites": [["K", "8f", 0.0164, 0.2233, 0.3961], ["K", "8f", 0.2232, 0.4079, 0.3711], ["H", "8f", 0.0494, 0.4122, 0.7868], ["H", "8f", 0.0911, 0.2983, 0.65], ["H", "8f", 0.1461, 0.2398, 0.9665], ["P", "8f", 0.1409, 0.0937, 0.7846], ["P", "8f", 0.1697, 0.4456, 0.0939], ["O", "4e", 0, 0.5009, 0.25], ["O", "8f", 0.0828, 0.1565, 0.6608], ["O", "8f", 0.1112, 0.4856, 0.1377], ["O", "8f", 0.1142, 0.1009, 0.3003], ["O", "8f", 0.148, 0.2394, 0.0389], ["O", "8f", 0.1444, 0.2548, 0.8581], ["O", "8f", 0.1751, 0.4044, 0.5224], ["O", "8f", 0.2354, 0.0826, 0.7962]], "relaxed_in": "r²SCAN", "starting_structure": "a calculated one from the Materials Project"}, "ground_state": {"method": "r²SCAN", "program": "our DFT code", "energy_above_hull_meV_per_atom": 14, "magnetic_order": "none"}, "notes_on_the_results": {"notes": ["The band edges are HSE06's, by our DFT code, 7.1 eV apart. Aligned by the mean electrostatic potential, HSE06's valence-band top lies 0.83 eV below r²SCAN's, and its conduction-band bottom 0.28 eV above r²SCAN's, whose gap is 6.01 eV with the supercell's settings. Unless it is said below, a deep level stays put while those edges move, so its depth changes by that edge's shift.", "The defect's levels aren't settled, since at a charge of −1 the whole cell rearranged. Started from the same rearrangement, the perfect supercell gains nothing that matters in PBEsol, so the rearrangement is the defect's own, and reaches too far for this cell.", "The study goes on without counting those runs of the defect, so none of the numbers below is settled. That leaves no calculated state at a charge of −1, though one there may be stable. It may lie far lower, so any formation energy below may be far too high, and any charge beyond those that were calculated is a guess. As the Fermi level rises through the gap, the defect's charge goes from +1 to 0. (+1/0) lies 5.35 eV above the valence-band top and 1.77 eV below the conduction-band bottom: its electron traps itself on and around one P (one with 4 O neighbours). That comes from the closed shell's own orbital, counted from the band edge, which avoids the self-interaction that spreads such a carrier. This level moves with that edge, so HSE06's shift is no part of its depth. In our tests an electron that spreads this far over its neighbours came out up to 1 eV deeper than in HSE06, where that charge often wasn't stable.", "At a charge of +1, it has 7 O at 2.68 to 3.13 Å and 2 H at 3.06 to 3.26 Å, where K had 6 O at 2.70 to 3.05 Å and 2 H at 3.18 Å. At a charge of 0 the defect has the trapped electron. 28% of its orbital is on one P, with 62% in all on three O nearby. The P's 4 bonds to O, of 1.50 to 1.61 Å, lengthen by between 0.04 and 0.16 Å. The P moves 0.35 Å relative to those neighbours. Another bond of 1.03 Å, between one H and one O, lengthens by 0.63 Å. Farther out, one H at 2.60 Å moves most, by 0.63 Å.", "Formation energy, not settled: 0.91 eV with the Fermi level in mid-gap (−2.65 eV at the valence-band top and 2.70 eV at the conduction-band bottom), under the conditions of growth that favour the defect most, with chemical potentials, counted from the elements at 0 K, of −6.03 eV for Ba and −2.70 eV for K, in equilibrium with H₂ gas at 1000 K and 1 bar, solid KPO₃ from the Materials Project, solid KH₂PO₄ from the Materials Project and solid Ba₂P₂O₇ from the Materials Project. Where the energy is below zero, the defect would form until it had moved the Fermi level. These energies put the crystal 14 meV per atom above its competing phases of other formulas, which is within the functional's error, so it is taken as level with them, which narrows the chemical potentials' range or fixes them.", "At a charge of 0 the defect can capture a hole from the valence-band top, which frees 5.35 eV. Its luminescence isn't settled, since its levels aren't, so these numbers are only for information. The atoms then move, by 4.2 amu^½ Å in mass-weighted distance, and give 3.66 eV to phonons, so the emission peaks at 1.69 eV. Of that relaxation, 0.47 eV is the correction for the cell's size, mostly for the ions' polarisation beyond it. The motion and its forces are only those within the cell. By the forces that set off that motion, the phonons' mean energy is 85 meV, and so the Huang–Rhys factor is 43. That makes the band 1.31 eV wide at half its height in the cold, and 1.36 eV at 300 K. The two states' parabolas cross 0.20 eV up, which is the classical barrier to capture without light. Any error in HSE06's gap passes into these energies.", "At a charge of −1 at least one starting structure didn't settle, or rearranged the whole cell, and is left out. At a charge of −1 the extra electrons spread widely from each of the search's usual starting structures that settled in PBEsol, whose conduction band lies too low. So four distorted starting structures were relaxed again at a k-point where that band lies 0.63 eV higher. The lowest structure that kept those electrons localised is the best at that charge back at the usual k-point, but its distortion reaches too far for this cell. A DX centre isn't ruled out.", "These further numbers aren't settled. A state at a charge of −1 isn't counted, since the whole cell rearranged. If it is counted, then by r²SCAN's own states, at +1 and −1, without the trapped one, (+1/−1) lies 1.94 eV below the conduction-band bottom."], "on_the_method": {"known_error": "Twenty donors' levels were 0.15 eV from measured ones on average, but the seven deeper than 0.1 eV were 0.4 off and the worst 1.4; formation energies were 0.5 eV off for Schottky and Frenkel pairs, nearly all in halides, and a like calculation of neutral oxygen vacancies was 0.8 eV off."}}, "run_times": {"this_property": ["Our DFT code, r²SCAN single point (58 atoms, 24 k-points): 20 s on 16 vCPUs (Intel Xeon).", "Our DFT code, HSE06 single point with band energies (58 atoms, 12 k-points, bands at 1 k-point): 8.8 min on 32 vCPUs (Intel Xeon).", "Our DFT code, r²SCAN single point with band energies (58 atoms, 30 k-points, bands at 4 k-points): 28 s on 16 vCPUs (Intel Xeon).", "Our DFT code, r²SCAN DFPT Γ-point phonons, permittivity and Born charges with their ground state (58 atoms, 24 k-points, further k-points of its own for the field's response): 7.4 min on 16 vCPUs (Intel Xeon).", "pydefect, finite-size charge corrections, 15 runs: 2 to 6 s each on 4 vCPUs, summing to 36 s.", "Its runs, timed or not, include those on the perfect crystal, and any on an element, but not those behind its hull of competing phases."]}}